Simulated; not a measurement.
{"material": "P6/mmm TaB₂(0001) on Pbcn W₂C(010)", "family": "joints between two conductors", "design": {"substrate": "W2C", "film": "TaB2", "fit": 1}, "method": "One abrupt interface between two stoichiometric slabs in vacuum, at 0 K, with the film strained to the substrate. Indices are on the axes of each space group's standard setting. Each crystal was relaxed beforehand in r²SCAN+rVV10 in VASP. The learned potential PET-MAD ranked its faces and endings, and with D3 chose the arrangement, and but for magnetic metals and some other magnets set the film's thinning and inner displacements and each slab's far face, which DFT holds as they are. r²SCAN+rVV10 in our DFT code (PAW, 480 eV, dipole correction) relaxed up to 6 Å on each side of the interface, and the same atoms of each slab alone, for up to three pairs of endings. The values are those of the pair with the highest work of separation less the cost of its two cuts, which is the potential's less what the bare slabs gain in DFT.", "check_against_measurements": {"summary": "The works were compared with published values for 30 pairs. The 6 pairs of solid elements, whose values rest on estimated surface energies, were 0.27 J/m² off (root mean square), but the 24 of a metal on a carbide, nitride or boride, mostly measured as liquid drops and then raised by 28% (the median by which the solid metals' calculated surface energies exceed their liquids' measured surface tensions), were 1.3 J/m² too high on average, and their differences hardly beat predicting none (1.15 against 1.26 J/m²). The work functions of 41 faces, nearly all of elements, were 0.31 eV off, and 0.11 eV too low on average. Works between other compounds, and the distance, are unchecked. About a fifth of the library was added after this comparison: most of its magnets, ordered alloys and semimetals, every crystal of over 24 atoms, and those with Pr, Nd or a noble gas.", "properties": {"work of separation": {"bar": "missed, with an error in a change of 1.18 J/m², against a bar of 0.45 and 1.44 for predicting no change", "least_change_taken_as_resolved": "1.45 J/m²"}, "contact potential": {"bar": "missed, with an error in a change of 0.41 eV, against a bar of 0.30 and 0.82 for predicting no change", "least_change_taken_as_resolved": "0.45 eV"}}}, "warnings": ["Nothing tests how far the two crystals would react in time, or whether this interface could be grown. Other faces, endings or oxygen contents can give very different values."], "substrate": {"formula": "W2C", "space_group": "Pbcn", "lattice_lengths_A": [4.705, 6.063, 5.194], "face": "(010)", "cells_in_the_ending": 1, "outer_planes_before_relaxing": "W₂C, W₂C at 1.6 Å", "on_the_relaxed_bare_face": "each element's outermost atom lies at a depth of 0.0 Å for C and 0.3 Å for W", "bare_work_function_eV": 4.73}, "film": {"formula": "TaB2", "space_group": "P6/mmm", "lattice_lengths_A": [3.082, 3.082, 3.31], "face": "(0001)", "cells_in_the_ending": 1, "outer_planes_before_relaxing": "Ta, B₂ at 1.7 Å", "on_the_relaxed_bare_face": "each element's outermost atom lies at a depth of 0.0 Å for Ta and 1.5 Å for B", "note": "The lattice lengths are the unstrained crystal's, and the bare levels the strained film's.", "bare_work_function_eV": 4.91}, "fit": "6 cells of TaB₂(0001) on 2 of W₂C(010), with [1-100] along [001], in 48.9 Å² and 120 atoms; the film is strained by +1.8% and −2.7% in the plane and +0.6% along its normal", "values": {"work_of_separation_J_per_m2": 5.68, "shortest_distance_across_A": 2.16, "contact_potential_eV": 0.17}, "standard_errors": {"work_of_separation_J_per_m2": 0.1, "contact_potential_eV": 0.15, "shortest_distance_across_A": 0.01}, "definitions": {"work_of_separation_J_per_m2": "The energy to part the interface into two relaxed slabs, with the film still strained.", "shortest_distance_across_A": "The shortest distance between an atom of the substrate and one of the film.", "contact_potential_eV": "The film's work function less the substrate's, on the bare faces that join.", "standard_errors": "Rough allowances for tied endings, a field in a slab, charge in r²SCAN's bands or a semimetal's gap on the k-mesh. They aren't statistical, and leave out the method's own error."}, "search": ["the learned potential PET-MAD, with D3's dispersion, relaxed 32 placings of 4 pairs of endings, and has a work of separation of 5.79 J/m² for this one", "W₂C ends, before relaxing and in one cell of its face, in W₂C, W₂C at 1.6 Å", "TaB₂ ends, before relaxing and in one cell of its face, in Ta, B₂ at 1.7 Å"], "other_endings": ["in the same DFT with W₂C ending in W₂C, W₂C at 1.5 Å, which ranks 0.21 J/m² behind: contact potential +0.48 eV and work of separation 5.48 J/m², with a bare work function of 4.43 eV for W₂C and Ta–C nearest across (its joined cell's furthest atom, of C, moved 0.30 Å)", "in the same DFT with TaB₂ ending in B₂, Ta at 1.7 Å, which ranks 1.30 J/m² behind: contact potential +1.62 eV and work of separation 4.33 J/m², with a bare work function of 6.35 eV for TaB₂ and B–C nearest across (its joined cell's furthest atom, of B, moved 0.24 Å)", "another pair of endings ties with the first, in this ranking or in the potential's alone, so its values could have come first"], "bonding": "shortest distance across 2.16 Å (Ta–C, the film's atom first); contacts within 1.17 times their covalent radii and 0.7 Å of both atoms' shortest: Ta–C 6.1 per nm² at 2.16–2.55 Å, Ta–W 14.3 per nm² at 2.58–2.92 Å", "structure": {"cell_A": [[0.0, 5.194, 0.0], [-9.41, 0.0, 0.0], [0.0, 0.0, 38.4]], "symbols": "C W W W W C C W W W W C C W W W W C C W W W W C C W W W W C C W W W W C C W W W W C C W W W W C B B Ta B B Ta B B Ta B B Ta B B Ta B B Ta B B Ta B B Ta B B Ta B B Ta B B Ta B B Ta B B Ta B B Ta B B Ta B B Ta B B Ta B B Ta B B Ta B B Ta B B Ta B B Ta B B Ta B B Ta", "substrate_atoms": 48, "positions_from_the_learned_potential_A": [[-2.36, 3.9, 7.0], [-3.34, 2.19, 7.29], [-1.36, 0.4, 7.29], [-3.51, 4.77, 8.64], [-1.19, 3.01, 8.64], [-4.71, 1.29, 8.63], [-4.7, 3.89, 10.15], [-1.2, 0.43, 10.16], [-3.5, 2.17, 10.16], [-1.14, 3.02, 11.67], [-3.57, 4.77, 11.67], [-2.35, 1.3, 11.7], [-2.35, 3.89, 13.15], [-3.56, 2.17, 13.19], [-1.13, 0.42, 13.18], [-3.52, 4.77, 14.66], [-1.18, 3.02, 14.67], [-4.76, 1.28, 14.72], [-4.71, 3.91, 16.17], [-1.2, 0.4, 16.1], [-3.53, 2.15, 16.13], [-1.31, 2.94, 17.55], [-3.39, 4.73, 17.57], [-2.35, 1.25, 17.71], [-7.06, 3.9, 7.0], [-8.04, 2.19, 7.29], [-6.07, 0.4, 7.29], [-8.22, 4.77, 8.64], [-5.9, 3.01, 8.64], [-0.0, 1.29, 8.63], [-0.0, 3.89, 10.15], [-5.91, 0.43, 10.16], [-8.21, 2.17, 10.16], [-5.84, 3.02, 11.67], [-8.27, 4.77, 11.67], [-7.06, 1.3, 11.7], [-7.06, 3.9, 13.16], [-8.26, 2.18, 13.19], [-5.86, 0.42, 13.19], [-8.2, 4.77, 14.71], [-5.93, 3.02, 14.71], [-9.36, 1.31, 14.72], [-9.38, 3.89, 16.23], [-5.89, 0.48, 16.33], [-8.19, 2.17, 16.3], [-5.91, 3.12, 17.67], [-8.16, 4.84, 17.69], [-7.12, 1.43, 18.03], [-2.5, 2.85, 31.4], [-4.07, 1.98, 31.4], [-2.5, 1.12, 29.76], [-2.5, 2.85, 28.11], [-4.07, 1.98, 28.11], [-2.5, 1.12, 26.47], [-2.5, 2.85, 24.8], [-4.07, 1.98, 24.8], [-2.51, 1.12, 23.16], [-2.5, 2.85, 21.49], [-4.08, 1.96, 21.47], [-2.47, 1.15, 19.85], [-5.63, 2.85, 31.4], [-7.2, 1.98, 31.4], [-5.64, 1.12, 29.76], [-5.64, 2.85, 28.11], [-7.21, 1.98, 28.11], [-5.64, 1.12, 26.47], [-5.64, 2.85, 24.8], [-7.2, 1.98, 24.8], [-5.63, 1.11, 23.15], [-5.63, 2.81, 21.49], [-7.19, 1.96, 21.51], [-5.68, 1.07, 19.76], [-4.07, 0.25, 31.4], [-5.63, 4.57, 31.4], [-4.07, 3.71, 29.76], [-4.07, 0.25, 28.11], [-5.64, 4.58, 28.11], [-4.07, 3.71, 26.47], [-4.07, 0.25, 24.8], [-5.64, 4.58, 24.8], [-4.07, 3.71, 23.13], [-4.07, 0.24, 21.47], [-5.63, 4.57, 21.48], [-4.1, 3.67, 19.91], [-8.77, 2.85, 31.4], [-0.93, 1.98, 31.4], [-8.77, 1.12, 29.76], [-8.77, 2.85, 28.11], [-0.93, 1.98, 28.11], [-8.77, 1.12, 26.47], [-8.77, 2.85, 24.8], [-0.93, 1.98, 24.8], [-8.77, 1.12, 23.16], [-8.78, 2.84, 21.54], [-0.94, 2.0, 21.51], [-8.75, 1.14, 19.9], [-7.2, 0.25, 31.4], [-8.77, 4.57, 31.4], [-7.2, 3.71, 29.76], [-7.2, 0.25, 28.11], [-8.77, 4.58, 28.11], [-7.2, 3.71, 26.47], [-7.2, 0.25, 24.8], [-8.77, 4.58, 24.8], [-7.19, 3.71, 23.14], [-7.2, 0.25, 21.5], [-8.77, 4.6, 21.53], [-7.23, 3.68, 20.01], [-0.93, 0.25, 31.4], [-2.5, 4.57, 31.4], [-0.93, 3.71, 29.76], [-0.93, 0.25, 28.11], [-2.5, 4.58, 28.11], [-0.93, 3.71, 26.47], [-0.93, 0.25, 24.8], [-2.5, 4.58, 24.8], [-0.94, 3.72, 23.14], [-0.94, 0.28, 21.52], [-2.51, 4.59, 21.49], [-0.89, 3.77, 19.97]], "relaxed_positions_A": [[-2.36, 3.9, 7.0], [-3.34, 2.19, 7.29], [-1.36, 0.4, 7.29], [-3.51, 4.77, 8.64], [-1.19, 3.01, 8.64], [-4.71, 1.29, 8.63], [-4.7, 3.89, 10.15], [-1.2, 0.43, 10.16], [-3.5, 2.17, 10.16], [-1.14, 3.02, 11.67], [-3.57, 4.77, 11.67], [-2.35, 1.3, 11.7], [-2.35, 3.9, 13.16], [-3.55, 2.17, 13.19], [-1.14, 0.42, 13.18], [-3.51, 4.78, 14.68], [-1.17, 3.01, 14.68], [-4.75, 1.29, 14.7], [-4.71, 3.9, 16.18], [-1.2, 0.4, 16.14], [-3.53, 2.16, 16.17], [-1.31, 2.95, 17.59], [-3.41, 4.73, 17.6], [-2.37, 1.25, 17.74], [-7.06, 3.9, 7.0], [-8.04, 2.19, 7.29], [-6.07, 0.4, 7.29], [-8.22, 4.77, 8.64], [-5.9, 3.01, 8.64], [-0.0, 1.29, 8.63], [-0.0, 3.89, 10.15], [-5.91, 0.43, 10.16], [-8.21, 2.17, 10.16], [-5.84, 3.02, 11.67], [-8.27, 4.77, 11.67], [-7.06, 1.3, 11.7], [-7.06, 3.9, 13.16], [-8.25, 2.18, 13.19], [-5.87, 0.42, 13.18], [-8.2, 4.77, 14.72], [-5.93, 3.01, 14.72], [-9.37, 1.3, 14.72], [-9.39, 3.89, 16.26], [-5.86, 0.49, 16.33], [-8.17, 2.19, 16.24], [-5.93, 3.14, 17.69], [-8.17, 4.84, 17.74], [-7.14, 1.43, 18.01], [-2.51, 2.84, 31.46], [-4.08, 1.97, 31.46], [-2.51, 1.11, 29.82], [-2.51, 2.84, 28.18], [-4.08, 1.97, 28.18], [-2.51, 1.11, 26.53], [-2.51, 2.84, 24.87], [-4.08, 1.97, 24.87], [-2.52, 1.11, 23.23], [-2.53, 2.84, 21.53], [-4.09, 1.94, 21.49], [-2.49, 1.14, 19.89], [-5.65, 2.84, 31.46], [-7.22, 1.97, 31.46], [-5.65, 1.11, 29.82], [-5.65, 2.84, 28.18], [-7.22, 1.97, 28.18], [-5.65, 1.11, 26.53], [-5.65, 2.84, 24.87], [-7.22, 1.97, 24.87], [-5.64, 1.1, 23.22], [-5.65, 2.8, 21.52], [-7.2, 1.95, 21.55], [-5.71, 1.05, 19.72], [-4.08, 0.24, 31.46], [-5.65, 4.56, 31.46], [-4.08, 3.7, 29.82], [-4.08, 0.24, 28.18], [-5.65, 4.57, 28.18], [-4.08, 3.7, 26.53], [-4.08, 0.24, 24.87], [-5.65, 4.57, 24.87], [-4.09, 3.7, 23.2], [-4.08, 0.23, 21.51], [-5.64, 4.56, 21.52], [-4.13, 3.68, 19.93], [-8.78, 2.84, 31.46], [-0.94, 1.97, 31.46], [-8.79, 1.11, 29.82], [-8.79, 2.84, 28.18], [-0.95, 1.97, 28.18], [-8.79, 1.11, 26.53], [-8.79, 2.84, 24.87], [-0.95, 1.97, 24.87], [-8.79, 1.11, 23.2], [-8.79, 2.84, 21.57], [-0.96, 2.0, 21.55], [-8.76, 1.13, 19.95], [-7.22, 0.24, 31.46], [-8.79, 4.56, 31.46], [-7.22, 3.7, 29.82], [-7.22, 0.24, 28.18], [-8.79, 4.57, 28.18], [-7.22, 3.7, 26.53], [-7.22, 0.24, 24.87], [-8.79, 4.57, 24.87], [-7.22, 3.7, 23.21], [-7.21, 0.24, 21.54], [-8.78, 4.6, 21.57], [-7.25, 3.68, 20.06], [-0.94, 0.24, 31.46], [-2.51, 4.56, 31.46], [-0.95, 3.7, 29.82], [-0.95, 0.24, 28.18], [-2.51, 4.57, 28.18], [-0.95, 3.7, 26.53], [-0.95, 0.24, 24.87], [-2.51, 4.57, 24.87], [-0.95, 3.72, 23.22], [-0.96, 0.28, 21.54], [-2.53, 4.58, 21.52], [-0.91, 3.75, 20.01]], "largest_force_eV_per_A": 0.051}, "run_times": ["structure search with the learned potential PET-MAD and D3 (120 atoms): 138 s on 16 vCPUs (Intel Xeon).", "r²SCAN+rVV10 relaxation of a slab in our DFT code, 7 runs (48 to 120 atoms): 34 to 594 s each on 16 vCPUs (AMD EPYC).", "r²SCAN+rVV10 single point of a slab in our DFT code, 7 runs (48 to 120 atoms): 28 to 157 s each on 16 vCPUs (AMD EPYC, Intel Xeon)."]}